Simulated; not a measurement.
{"formula": "SrCa3Te4", "space_group": "Cmmm", "property": "effective masses", "method": {"name": "r²SCAN+rVV10 without spin–orbit coupling or phonons, as the bare bands' conductivity masses, averaged over each edge's carriers at 300 K", "program": "The DFT code and BoltzTraP2 26.3.1", "known_error": "In our tests against HSE06 with spin–orbit coupling, r²SCAN's mean masses were 8% off for the electrons of 12 semiconductors and 13% off for the holes of nine, which were mostly too light."}, "notes": ["A carrier's mass is the harmonic mean over directions.", "The distance to the next band is the least at one k-point, among the states within 0.1 eV of the edge.", "Spin–orbit coupling on its heavy atoms can change the masses markedly.", "Coordinates of k are in the reciprocal axes of the conventional cell.", "The remaining notes are on the crystal's structure and ground state.", "The gap in r²SCAN+rVV10 is typically 20 to 30% too narrow, by our tests.", "With spin–orbit coupling a gap in r²SCAN+rVV10 is usually too narrow, so it needn't be nearer the real one than the gap without."], "structure": {"cell": {"a": 9.095, "b": 12.858, "c": 4.545}, "sites": [["Sr", "2a", 0, 0, 0], ["Ca", "2b", 0.5, 0, 0], ["Ca", "4f", 0.25, 0.25, 0.5], ["Te", "4h", 0.2586, 0, 0.5], ["Te", "4i", 0, 0.2543, 0]], "relaxed_in": "r²SCAN+rVV10", "starting_structure": "a calculated one from the Alexandria database"}, "values": {"electron_mass_mₑ": 0.38, "electron_masses_by_direction_mₑ": {"along b": 0.36, "along a": 0.38, "along c": 0.38}, "electron_density_of_states_mass_mₑ": 0.84, "effective_density_of_conduction_states_at_300_K_per_cm3": 1.9e+19, "conduction_bottom_at": "zone-boundary point k = (0, 1, 0.5)", "distance_to_the_next_conduction_band_eV": 0.01, "hole_mass_mₑ": 0.61, "hole_density_of_states_mass_mₑ": 1.1, "effective_density_of_valence_states_at_300_K_per_cm3": 2.8e+19, "valence_top_at": "Γ", "distance_to_the_next_valence_band_eV": 0.0}, "ground_state": {"method": "r²SCAN+rVV10", "program": "dft", "energy_above_hull_meV_per_atom": 9, "magnetic_order": "none"}, "notes_on_the_results": {"notes": ["The conduction band comes within 0.02 eV of its bottom at Γ too.", "Two bands meet at the valence top."]}, "run_times": {"this_property": ["r²SCAN+rVV10 single point with band energies (8 atoms, 32 k-points, bands at 48 k-points): 18 s on 4 vCPUs (AMD EPYC).", "r²SCAN+rVV10 single point with band energies, 5 runs (8 atoms, 32 k-points): from 10 s (bands at 180 k-points) to 17 s (bands at 251 k-points) on 16 vCPUs (AMD EPYC), summing to 64 s.", "BoltzTraP2, band interpolation and Boltzmann transport (8 atoms, 5 bands, 701 irreducible k-points): 18 s on 4 vCPUs (AMD EPYC).", "Together these used 19 vCPU-minutes."]}}